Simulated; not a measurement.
{"formula": "Mg4Pt2GeSi", "space_group": "P-6m2", "property": "plasma frequency and Fermi velocity", "method": {"name": "r²SCAN", "program": "The DFT code and BoltzTraP2 26.3.1", "known_error": "In our tests on 28 metals, its plasma frequencies missed the measured ones by 13% in the median and were mostly too high, most of all in the magnets Fe and FeSn, at 1.7 and 2.6 times the measured."}, "notes": ["BoltzTraP2 interpolated the bands from 135 irreducible k-points. The sums over the Fermi surface are at 300 K, without spin–orbit coupling. The plasma frequency is Drude's, unscreened. All electrons are taken to have one mean free path λ, which isn't calculated. Correlations that make electrons heavier are left out."], "values": {"plasma_frequency_eV": 4.32, "rms_fermi_velocity_1e5_m_per_s": 7.95, "resistivity_times_mean_free_path_1e-16_ohm_m2": 21.9, "lowest_plasma_frequency_eV": 2.2, "highest_plasma_frequency_eV": 5.06, "resistivity_times_mean_free_path_along_best_axis_1e-16_ohm_m2": 16.3, "resistivity_times_mean_free_path_along_worst_axis_1e-16_ohm_m2": 72.3}, "structure": {"cell": {"a": 4.328, "c": 8.497}, "sites": [["Mg", "2g", 0, 0, 0.335], ["Mg", "2h", "1/3", "2/3", 0.1667], ["Pt", "1a", 0, 0, 0], ["Pt", "1d", "1/3", "2/3", 0.5], ["Ge", "1e", "2/3", "1/3", 0], ["Si", "1f", "2/3", "1/3", 0.5]], "relaxed_in": "r²SCAN", "starting_structure": "a calculated one from the Open Quantum Materials Database"}, "ground_state": {"method": "r²SCAN", "program": "dft", "energy_above_hull_meV_per_atom": 42, "magnetic_order": "none"}, "notes_on_the_results": {"notes": ["The plasma frequency is 5.06 eV in the ab plane and 2.20 along c, with a root mean square of 4.32. On their own k-mesh, these sums have 0.19 states per eV and atom at the Fermi level.", "The resistivity times λ is 16.3 × 10⁻¹⁶ Ω m² in the ab plane and 72.3 along c, with a harmonic mean of 21.9."]}, "run_times": {"this_property": ["r²SCAN single point with band energies, 2 runs (8 atoms, 405 k-points): 21 s (bands at 64 k-points) and 31 s (bands at 135 k-points) on 4 vCPUs (AMD EPYC).", "r²SCAN single point with band energies (8 atoms, 405 k-points, bands at 320 k-points): 17 s on 16 vCPUs (AMD EPYC).", "BoltzTraP2, band interpolation and Boltzmann transport, 2 runs (8 atoms, 6 bands): 11 s (135 irreducible k-points) and 13 s (64 irreducible k-points) on 4 vCPUs (AMD EPYC).", "Together these used 9.6 vCPU-minutes."]}}